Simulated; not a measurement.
{"formula": "V4Mo3Mn", "space_group": "P4/mmm", "property": "magnetic ground state among collinear orders", "method": {"name": "r²SCAN", "program": "dft", "known_error": "On metals of V to Ni other than oxides and halides in our tests, it told rightly whether a magnet has a net moment or is an antiferromagnet in 82 of 96, made strong magnets' net moments 14% too large on average, and gave moments to 13 of 22 that have no magnetic order. Its competing phases and elements may have used any of our builds. Put on one zero, their energies agreed within 0.13 meV per atom in nine of ten, but about one magnetic run in fifty ended in another state."}, "notes": ["The moments are spins alone, and a site's is that within a sphere whose radius is about 0.4 of its atom's shortest bond.", "A label such as V1 counts that element's sites, in the structure's order.", "Plain r²SCAN's moments in the antiferromagnetic metals that we tested were about right where the measured ones are large, but 1 to 2 μB too high where those are about 2 μB or less. Plain r²SCAN also gives moments, small or large, to many metals that have no magnetic order."], "caution": "Some of these results are doubtful; see the notes after them.", "values": {"magnetic_order": "antiferromagnetic", "kind_of_order_is_decided_in_this_method": false, "net_moment_μB_per_formula_unit": 0.0, "site_moments_μB": {"V1": [0.05, -0.05], "V2": [1.33, -1.33], "Mo2": [0.28, -0.28], "Mn": [2.87, -2.87]}, "list_of_orders": [{"order": "the ground state's order (spins opposed in all of the Mn–V2 pairs at 2.62 Å, none of the Mn–Mn pairs at 3.05 Å and all of the V2–V2 pairs at 9.17 Å)", "energy_meV_per_magnetic_atom": -0.2}, {"order": "spins opposed in all of the Mn–V2 pairs at 2.62 Å, none of the Mn–Mn pairs at 3.05 Å and none of the V2–V2 pairs at 9.17 Å", "energy_meV_per_magnetic_atom": 0}, {"order": "spins opposed in half of the Mn–Mn pairs at 3.05 Å (no moment on V and 1.8 μB on Mn)", "energy_meV_per_magnetic_atom": 142}]}, "structure": {"cell": {"a": 3.047, "c": 12.154}, "sites": [["V", "2g", 0, 0, 0.1264], ["V", "2g", 0, 0, 0.3769], ["Mo", "1c", 0.5, 0.5, 0], ["Mo", "2h", 0.5, 0.5, 0.2527], ["Mn", "1d", 0.5, 0.5, 0.5]], "relaxed_in": "r²SCAN", "starting_structure": "a calculated one from the Alexandria database"}, "ground_state": {"method": "r²SCAN", "program": "dft", "energy_above_hull_meV_per_atom": 27}, "notes_on_the_results": {"notes": ["By their coarse meshes of k-points, the list's energies can be several meV off.", "The magnetic order is undecided, since the lowest states are too close to rank with confidence. One of them has a net moment of 0.4 μB per formula unit, and the values are for another. Spins are opposed in all of the Mn–V2 pairs at 2.62 Å and in none of the V2–V2 pairs at 2.99 Å. The spins form alternating (001) layers, 1.5 to 9.2 Å apart.", "This is the lowest state found from 13 collinear starts. The list's distances and energies, per magnetic atom, are from rougher runs with fewer k-points, on the structure relaxed from parallel spins. With the two compared states relaxed and with the full k-points, this state lies 3.0 meV per magnetic atom below the state that parallel spins led to. Some spins of a parallel start turned over by themselves, so there is no relaxed parallel state to compare with. The list leaves out further states, from +143 up. The atoms that count as magnetic here are half of the V and all of the Mn."]}}